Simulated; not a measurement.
{"material": "amorphous Si₄₈B₂₇N₂₅ at 2.576 g/cm³", "nominal_atomic_percent": {"B": 27.0, "N": 25.0, "Si": 48.0}, "how_its_cells_were_made": "Learned potentials (NEPs) cooled 6 melts of about 100 atoms (starting temperature 3300 to 3600 K) at 7.4 to 120 K/ps, at the stated density. Of several coolings of each, the amorphous one of lowest energy was annealed by the learned potential PET-MAD. The amorphous ones were 5 from NEP89. VASP, in r²SCAN+rVV10 without spin, then relaxed each glass's atoms at 0 K. Springs hindered gas molecules from forming while it was hot. The density is an input. So fast a quench leaves far more dangling bonds than a real film has, and the composition may really crystallise or unmix.", "remarks": ["Some of these results are doubtful; see the notes after them."], "cells": 5, "density": {"method": "It's an input.", "g_per_cm3": 2.58}, "pressure": {"method": "The static pressure at that density, in r²SCAN+rVV10 by our DFT code.", "known_error": "It was within 1.5 GPa of VASP's in 19 films. It depends on the quench, and isn't a prediction of a deposited film's stress.", "gpa": 1.3}, "thermal_conductivity": {"method": "Calculated by the harmonic theory of Allen and Feldman, in r²SCAN+rVV10 without spin, by our plane-wave PAW DFT code. That relaxed each cell's atoms again at its volume, to 0.003 eV/Å, and found its force constants by perturbation theory, at 500 eV and the k-point (¼, ¼, ¼). They were interpolated to 4×4×4 wavevectors, with the long-ranged forces of the Born charges. Those forces are left out in cells 1, 2, 3 and 4, where the filled and empty levels at that k-point, which may be a defect's, lie within 0.5 eV, and the levels there are smeared by 0.05 eV. A mode's diffusivity sums its couplings to the others by the heat flux, and we gave that sum's delta function a Gaussian's standard deviation of 1.5 to 1.6 meV, which is four spacings of the lower half of the modes. The modes have Bose–Einstein statistics, and the structure is frozen at every temperature. Anharmonicity, the long free paths of sound waves, any electrons' heat and a film's interfaces are left out.", "known_error": "It failed its check, and can read far too low. For 17 films of silicon nitride, silicon and carbon at room temperature, it gave a median 0.7 of the measured value, and 0.4 to 1.0 for eight in ten. It told them apart no better than one constant does. Hydrogenated silicon came out at a third of the measured value, and a bulk diamond-like carbon at under a tenth. Three carbon films read 0.8 to 1.5 at room temperature, and 0.4 to 0.9 at 100 K.", "numerical_tests": "In tests on ten networks' cells, more k-points moved the value at 300 K by 1% or less, and the Born charges' forces by up to 3%. Twice the atoms raised silicon's by 11%. VASP's force constants, with our own sum, agreed within about 1% in one cell.", "cautions": ["Some of these results are doubtful; see the notes after them."], "at_300_k_w_per_m_k": 0.915, "its_standard_error_over_the_cells": 0.02, "by_cell_at_300_k_w_per_m_k": {"1": 0.938, "2": 0.856, "3": 0.915, "4": 0.902, "5": 0.961}, "thermal_diffusivity_at_300_k_mm2_per_s": 0.454, "by_temperature_w_per_m_k": {"100 K": 0.439, "150 K": 0.638, "200 K": 0.77, "250 K": 0.856, "300 K": 0.915, "400 K": 0.985, "500 K": 1.02, "600 K": 1.05}, "notes_on_the_results": {"cautions": ["In every cell, halving or doubling the Gaussian changes the value at 100 K by 12 to 15%."]}}, "minimum_thermal_conductivity": {"method": "Cahill and Pohl's formula, for comparison, with the speeds of sound from Voigt's averages of VASP's r²SCAN+rVV10 elastic constants. For those a learned potential proposed how the ions follow a strain.", "known_error": "For 17 films, the value at 300 K was a median 0.75 of the measured one, and 0.55 to 1.5 for eight in ten. It told them apart no better than one constant does.", "longitudinal_and_transverse_speeds_km_per_s": [8.98, 5.12], "at_300_k_w_per_m_k": 1.4, "at_high_temperature_w_per_m_k": 2.0}, "thermodynamics": {"method": "Our harmonic sums over the same r²SCAN+rVV10 modes of our DFT code, at constant volume.", "known_error": "They weren't checked against measurements. They leave out anharmonicity, expansion, the glass transition and the configurational entropy.", "heat_capacity_j_per_g_k": {"100 K": 0.239, "150 K": 0.413, "200 K": 0.562, "250 K": 0.684, "300 K": 0.782, "400 K": 0.923, "500 K": 1.01, "600 K": 1.07}, "vibrational_entropy_at_300_k_j_per_k_and_mole_of_atoms": 13.2, "zero_point_energy_mev_per_atom": 97.2}, "vibrations": {"method": "Our sums over the same harmonic r²SCAN+rVV10 modes and Allen–Feldman diffusivities of our DFT code, with the cells pooled. A participation ratio is 1 where all atoms share a mode's energy equally.", "known_error": "They weren't checked against measurements. In four cells of various glasses, VASP's wavenumbers agreed within about 5 cm⁻¹ (root mean square). So small a cell describes the lowest band poorly, and overstates a localised mode's participation ratio.", "columns": ["per cent of the modes", "their mean diffusivity in mm²/s", "per cent of the conductivity at 300 K", "their mean participation ratio at Γ", "per cent of the infrared intensity at Γ, by the Born charges of cell 5"], "by_wavenumber_per_cm": {"0 to 100": [2.0, 1.723, 11.9, 0.23, 0.0], "100 to 200": [12.8, 0.691, 29.8, 0.36, 1.7], "200 to 300": [13.4, 0.594, 25.0, 0.42, 1.6], "300 to 400": [13.3, 0.45, 16.9, 0.42, 2.8], "400 to 500": [14.0, 0.288, 9.8, 0.36, 5.3], "500 to 600": [10.8, 0.172, 3.9, 0.29, 5.6], "600 to 700": [7.7, 0.11, 1.4, 0.19, 9.2], "700 to 800": [6.0, 0.082, 0.7, 0.13, 10.6], "800 to 900": [6.1, 0.053, 0.3, 0.11, 12.5], "900 to 1000": [4.7, 0.048, 0.2, 0.1, 12.2], "1000 to 1100": [3.2, 0.034, 0.1, 0.09, 5.4], "1100 to 1200": [2.2, 0.036, 0.0, 0.08, 8.7], "1200 to 1300": [2.6, 0.036, 0.0, 0.07, 16.2], "1300 to 1400": [1.1, 0.015, 0.0, 0.05, 8.0], "1400 to 1500": [0.3, 0.002, 0.0, 0.04, 0.0]}}, "notes_on_the_results": {"remarks": ["1 of the 6 melts ended with crystallites or stacked layers, and is left out."]}, "run_times": ["r²SCAN+rVV10 relaxation, perturbation theory and Allen–Feldman sums in our DFT code, 4 runs (100 atoms): 476 to 575 s each on 16 vCPUs (AMD EPYC).", "r²SCAN+rVV10 relaxation, perturbation theory with a field and Allen–Feldman sums in our DFT code (100 atoms): 601 s on 16 vCPUs (AMD EPYC)."]}